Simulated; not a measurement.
{"formula": "Ti5FeRu4", "space_group": "P4/mmm", "property": "plasma frequency and Fermi velocity", "method": {"name": "r²SCAN", "program": "The DFT code and BoltzTraP2 26.3.1", "known_error": "In our tests on 28 metals, its plasma frequencies missed the measured ones by 13% in the median and were mostly too high, most of all in the magnets Fe and FeSn, at 1.7 and 2.6 times the measured."}, "notes": ["BoltzTraP2 interpolated the bands from 3322 irreducible k-points. The sums over the Fermi surface are at 300 K, without spin–orbit coupling. The plasma frequency is Drude's, unscreened. All electrons are taken to have one mean free path λ, which isn't calculated. Correlations that make electrons heavier are left out.", "These are the figures of the magnetic order that is given, and can change much with that order.", "The remaining notes are on the crystal's structure and ground state.", "r²SCAN puts the magnetic metals Cr, Fe and Co too low in energy beside many of their compounds, so one that has been made can seem unstable, most of all where that element is among its competing phases.", "r²SCAN can give a metal moments that are too large, or that the real one lacks, and can choose the wrong order."], "caution": "The crystal's structure or ground state is in some doubt; see the notes after the results.", "values": {"plasma_frequency_eV": 3.42, "rms_fermi_velocity_1e5_m_per_s": 5.02, "resistivity_times_mean_free_path_1e-16_ohm_m2": 22.6, "lowest_plasma_frequency_eV": 2.44, "highest_plasma_frequency_eV": 3.81, "resistivity_times_mean_free_path_along_best_axis_1e-16_ohm_m2": 18.7, "resistivity_times_mean_free_path_along_worst_axis_1e-16_ohm_m2": 39.4}, "structure": {"cell": {"a": 3.052, "c": 15.207}, "sites": [["Ti", "1a", 0, 0, 0], ["Ti", "2g", 0, 0, 0.2027], ["Ti", "2g", 0, 0, 0.4048], ["Fe", "1d", 0.5, 0.5, 0.5], ["Ru", "2h", 0.5, 0.5, 0.101], ["Ru", "2h", 0.5, 0.5, 0.3029]], "relaxed_in": "r²SCAN", "starting_structure": "a calculated one from the Alexandria database"}, "ground_state": {"method": "r²SCAN", "program": "dft", "energy_above_hull_meV_per_atom": 4, "magnetic_order": "antiferromagnetic", "kind_of_order_is_decided_in_this_method": false}, "notes_on_the_results": {"notes": ["The plasma frequency is 3.81 eV in the ab plane and 2.44 along c, with a root mean square of 3.42. On their own k-mesh, these sums have 0.25 states per eV and atom at the Fermi level.", "The resistivity times λ is 18.7 × 10⁻¹⁶ Ω m² in the ab plane and 39.4 along c, with a harmonic mean of 22.6.", "The remaining notes are on the crystal's structure and ground state.", "The magnetic order is undecided, since the lowest states are too close to rank with confidence."]}, "run_times": {"this_property": ["r²SCAN single point with band energies, 25 runs (20 atoms, 338 k-points, spin-polarised): from 62 s (bands at 42 k-points) to 3.0 min (bands at 320 k-points) on 16 vCPUs (AMD EPYC), summing to 47 min.", "BoltzTraP2, band interpolation and Boltzmann transport, 5 runs (20 atoms): from 6 s (26 bands, 42 irreducible k-points) to 23 s (28 bands, 1,328 irreducible k-points) on 4 vCPUs (AMD EPYC), summing to 51 s.", "BoltzTraP2, band interpolation and Boltzmann transport (20 atoms, 28 bands, 3,322 irreducible k-points): 2.0 min on 32 vCPUs (AMD EPYC).", "Together these used 14 vCPU-hours."]}}